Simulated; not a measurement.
{"formula": "CoPt12Zn3", "space_group": "P4/mmm", "property": "orbital make-up of the electronic states", "method": {"name": "r²SCAN, with Löwdin's projections of the states", "program": "our DFT code", "known_error": "In our tests on 61 crystals, our DFT code and VASP agreed within 0.05 eV on a centre and 1 point on a share nine times in ten, but another choice of orbitals often changes a share by 10 to 60% of itself, and typically moves a centre by 0.1 eV, or by 0.3 for an early metal's d and 0.7 for a metal's p."}, "notes": ["Our DFT code projects the states on free atoms' orbitals, made orthogonal by Löwdin's method, and our own script averages over energy, so counts and shares are approximate.", "A shell's centre is the mean energy of the middle 80% of its filled states, over all its element's atoms, and its marks are the means around their 10% and 90% points. Its count includes its share of the bonds, so a formally empty shell has one too.", "In our tests against measurement (in arXiv:1505.05245 and arXiv:2007.11150), r²SCAN put the d states of Zn and Cd 1.6 to 3.2 eV too high.", "Energies are from the Fermi level, and states are counted down to −12 eV, or −17 for Zn 3d. A shell may have gaps between its marks, so its centre is a mean and needn't be a level. Weight in a distant band can pull a mark far out, and the centre too.", "Densities of states are of both spins, and are converged to about 5%, except beside narrow peaks and in dips. Those at the Fermi level are averaged over about 0.1 eV, so beside a steep edge they take in its tail.", "The rest of the states lies in shells that aren't named, such as most elements' outer s, or in no orbital, as between the atoms. Most metals' empty p shells aren't projected on, so their neighbours' counts and shares take in part of that weight.", "These states are calculated without spin–orbit coupling, which would split Pt 5d.", "The remaining notes are on the crystal's structure and ground state.", "r²SCAN can give a metal moments that are too large, or that the real one lacks, and can choose the wrong order."], "structure": {"cell": {"a": 3.885, "c": 15.571}, "sites": [["Co", "1a", 0, 0, 0], ["Pt", "1c", 0.5, 0.5, 0], ["Pt", "1d", 0.5, 0.5, 0.5], ["Pt", "2h", 0.5, 0.5, 0.2486], ["Pt", "4i", 0, 0.5, 0.1229], ["Pt", "4i", 0, 0.5, 0.3744], ["Zn", "1b", 0, 0, 0.5], ["Zn", "2g", 0, 0, 0.2499]], "relaxed_in": "r²SCAN", "starting_structure": "a calculated one from the Alexandria database"}, "values": {"filled_shells": {"Co 3d": {"electrons_per_atom": 7.5, "centre_eV": -2.94, "lower_mark_eV": -5.3, "upper_mark_eV": -0.7}, "Pt 5d": {"electrons_per_atom": 9.0, "centre_eV": -3.43, "lower_mark_eV": -6.1, "upper_mark_eV": -1.0}, "Zn 3d": {"electrons_per_atom": 10.0, "centre_eV": -7.15, "lower_mark_eV": -7.5, "upper_mark_eV": -5.8}}, "states_at_the_fermi_level_per_eV_per_atom": 0.76, "mean_states_per_eV_per_atom_in_ranges_from_the_fermi_level": {"−1.5 to 0 eV": 0.98, "−0.3 to 0 eV": 0.73, "0 to 0.3 eV": 0.82, "0 to 1.5 eV": 0.47}, "shares_at_the_fermi_level_percent": {"Pt 5d": 79, "Co 3d": 5, "the rest": 15}, "states_at_the_fermi_level_per_eV_per_atom_of_its_element": {"Co 3d": 0.63, "Pt 5d": 0.8, "Zn 3d": 0.013}}, "ground_state": {"method": "r²SCAN", "program": "our DFT code", "energy_above_hull_meV_per_atom": 0, "magnetic_order": "antiferromagnetic"}, "notes_on_the_results": {"notes": ["Within 1.5 eV of the Fermi level the density of states, per eV and atom and averaged over about 0.1 eV, is highest (1.56) at the lower end of that range. Within 1.5 eV of the Fermi level it is lowest (0.13) at the upper end of that range."]}, "run_times": {"this_property": ["Our DFT code, r²SCAN single point with density of states (32 atoms, 7×7×7 k-mesh, 12×12×12 k-mesh for the density of states, spin-polarised): 8.0 min on 16 vCPUs (AMD EPYC)."]}}